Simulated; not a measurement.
{"material": "amorphous SiO₂/largely crystalline HfO₂ with an oxide layer of 75% Al and 25% Ce", "family": "dipole layers between amorphous silica and largely crystalline hafnia", "design": {"dopant": "Al", "codopant": "Ce", "share": 25}, "added_cations_1e14_per_cm2": {"Al": 5.44, "Ce": 1.81}, "method": "Learned potentials made this structure. NEP89 quenched the two films, and PET-MAD relaxed them, and then, with every mass set to 25 u, melted the middle of the stack at 5000 K, held it at 3200 K for 4.5 ps, cooled it to 1400 K in 9 ps and then to 100 K, and relaxed it. r²SCAN at 500 eV (PAW, Γ point, dipole correction) then relaxed it for up to 12 steps, towards 0.12 eV/Å. Atoms tagged 0 stayed where the potentials put them, and those tagged 2 moved as one body. The undoped stacks' and crystalline oxides' values were calculated beforehand in the DFT code, with the same PAW files. A threshold shift is the vacuum step of a blank, which is the same stack with a layer of HfO₂, less this stack's.", "check_against_measurements": "This method missed its check: for six elements, differences between mean shifts were 0.32 V off, where 0.25 was allowed and predicting no change gives 0.44. That supports a large change's direction, and not its size. The other quantities are unchecked. Measured with Al alone, in other stacks: +40 mV for each 10¹⁴/cm² (Suarez-Segovia et al., IEEE Electron Device Letters), and +0.12 V for 0.56 nm of its oxide (Zheng et al., IEEE Transactions on Electron Devices, 2022). No measured shift was compared for Ce.", "limits": "There is no silicon channel, gate metal or fixed charge, and the layer was put at the interface by hand. The potentials have no explicit long-range electrostatics. PET-MAD's energies favour large dipoles more than r²SCAN's do, so it probably exaggerates differences between layers. The slab's free faces can set its gap. The melt's height is fixed by an assumed volume for each oxide, which the added thickness mostly repeats.", "note": "This is one small glass. Its step scatters from glass to glass by 0.6 to 1.2 V, depending on the layer, so only the mean of many is a prediction. A state's shares are as the DFT code divides it among the atoms, and another division would give other shares.", "zero_of_the_shifts": "The blank only adds HfO₂ to HfO₂, which should shift nothing, yet its vacuum step lies 0.26 ± 0.05 V from that of the stack with no layer, for an unknown cause. So the zero of these shifts is unsure by about that much, and those from the blank were mostly more negative than the measured ones. This layer's mean shift is negative from the blank and positive from the stack with no layer, so the calculation doesn't show which way it moves a threshold.", "threshold_shift_of_all_cells_V": {"mean": -0.021, "standard_error": 0.073, "cells": 122, "mean_from_the_stack_with_no_layer": 0.248}, "r2SCAN": {"vacuum_step_hafnia_less_silica_eV": -1.439, "slab_gap_eV": 1.625, "highest_filled_state_shares": {"O": 0.96, "Si": 0.0, "Hf": 0.03, "Al": 0.0, "Ce": 0.01}, "lowest_empty_state_shares": {"O": 0.03, "Si": 0.0, "Hf": 0.0, "Al": 0.0, "Ce": 0.96}, "threshold_shift_V": 0.349, "largest_force_left_eV_per_angstrom": 0.055, "dopants": {"Al": {"effective_coordination_number": 4.6, "oxygen_bond_angstrom": 1.826, "share_of_its_oxygens_on_Si": 0.25, "share_of_its_oxygens_on_Hf": 0.6}, "Ce": {"effective_coordination_number": 4.58, "oxygen_bond_angstrom": 2.201, "share_of_its_oxygens_on_Si": 0.4, "share_of_its_oxygens_on_Hf": 0.5}}, "Si_O_Si_bridges": 44, "oxygens_on_one_Si": 8, "O_O_bonds": 0}, "structure_from_the_learned_potentials": {"cell_angstrom": [10.5, 10.5, 29.0], "elements": "O O O Si O O Si Si O O O O O O Si O O Si Si O O O Si O O Si Si Si Si O O O Si Si O O O O O O O O O Si O Si O O O O O O Si Si Si O Si O Si O Si O O Si O Si Si O O O O O O O Hf Hf O O O Hf O O O Hf O Hf Hf O O O O Hf O Hf O O Hf O Hf O Hf O O Hf O Hf O O O O O O Hf O O O O Hf Hf Hf O O O O O Hf O Hf O O O Hf Hf Hf O O Hf O Hf O O O O O O Al O Al O O O O O Ce Ce O O O Al Al Al O Al O O", "tags": "010101000100110001111001111100000010100001110011001100111000000011110011212111122111122221111111211112222122122221112211222111121211211221221121111111111111111111111", "positions_angstrom": [[1.491, 1.993, 8.921], [2.54, 3.857, 10.732], [9.067, 2.102, 5.415], [4.462, 8.809, 11.951], [9.126, 8.83, 7.573], [2.446, 6.03, 12.059], [10.117, 4.784, 8.297], [3.852, 3.66, 6.584], [1.049, 8.034, 7.64], [4.786, 8.308, 10.454], [8.272, 7.332, 5.572], [5.706, 0.946, 8.142], [7.462, 2.003, 10.043], [0.307, 10.138, 9.075], [5.2, 6.271, 7.199], [8.322, 10.027, 5.378], [3.523, 3.583, 8.144], [0.807, 0.888, 9.92], [2.195, 4.457, 12.235], [9.291, 6.236, 11.844], [8.659, 8.771, 11.993], [2.605, 4.09, 5.672], [10.39, 8.672, 8.575], [1.912, 0.343, 10.988], [5.327, 6.109, 15.201], [8.648, 2.28, 11.117], [8.25, 2.573, 14.119], [9.887, 4.822, 11.408], [1.323, 4.971, 6.046], [8.034, 4.657, 5.769], [4.728, 7.453, 6.193], [4.507, 6.543, 8.646], [7.152, 0.854, 8.893], [3.943, 8.838, 6.489], [2.363, 7.644, 10.058], [4.949, 4.838, 6.494], [10.354, 4.835, 9.86], [9.481, 3.463, 7.593], [6.614, 1.457, 5.696], [8.233, 0.871, 7.674], [0.058, 4.29, 5.307], [7.21, 10.036, 9.822], [0.573, 4.26, 12.354], [3.774, 7.836, 9.277], [1.112, 4.947, 7.674], [1.286, 8.006, 6.027], [10.029, 1.58, 10.671], [3.851, 1.821, 10.185], [4.82, 10.1, 6.062], [6.773, 6.34, 7.46], [8.638, 3.835, 11.387], [9.904, 7.77, 9.806], [9.26, 3.594, 5.976], [5.319, 1.043, 6.552], [2.839, 2.878, 9.445], [3.025, 8.482, 12.523], [3.32, 1.012, 11.504], [9.29, 6.03, 7.657], [9.034, 8.709, 5.948], [0.013, 8.662, 5.299], [8.076, 6.075, 6.576], [2.578, 8.879, 5.638], [1.52, 6.485, 5.549], [8.101, 0.973, 6.051], [6.979, 10.082, 14.024], [2.067, 7.514, 11.664], [9.694, 7.731, 11.405], [0.624, 8.031, 12.069], [3.565, 8.89, 8.068], [4.25, 2.17, 6.156], [4.559, 10.451, 11.836], [8.246, 1.706, 12.628], [6.877, 5.365, 22.995], [7.954, 0.765, 18.434], [4.165, 5.602, 23.095], [1.012, 9.539, 17.808], [9.751, 2.689, 14.699], [3.898, 1.577, 17.674], [7.036, 3.311, 19.786], [4.282, 1.7, 23.134], [8.189, 0.251, 23.137], [0.816, 4.488, 17.035], [4.351, 3.396, 19.344], [4.518, 8.849, 19.471], [4.348, 1.144, 15.105], [6.947, 7.293, 22.308], [1.383, 3.558, 21.526], [5.244, 7.315, 23.528], [10.463, 3.483, 23.114], [5.85, 0.412, 16.985], [3.347, 9.661, 20.971], [0.684, 5.828, 18.481], [7.043, 8.196, 18.531], [0.248, 2.645, 16.412], [8.444, 1.213, 20.787], [2.109, 9.693, 16.075], [9.54, 9.073, 22.93], [4.486, 7.307, 17.789], [4.206, 5.556, 19.156], [4.575, 9.0, 15.588], [7.742, 4.27, 18.122], [8.006, 8.051, 23.701], [8.292, 6.176, 21.164], [9.155, 5.102, 22.688], [5.672, 1.949, 21.701], [2.773, 3.202, 17.897], [2.696, 2.109, 22.052], [4.875, 5.39, 21.28], [5.681, 0.118, 19.797], [2.311, 5.015, 22.532], [2.96, 10.492, 23.294], [8.464, 9.006, 21.219], [6.367, 3.871, 21.546], [9.115, 5.874, 18.499], [3.498, 7.19, 20.121], [2.126, 4.718, 19.535], [10.238, 6.762, 23.174], [4.155, 8.929, 22.764], [9.808, 1.366, 19.134], [6.34, 6.898, 17.064], [4.612, 3.65, 23.609], [5.473, 0.01, 23.254], [8.0, 3.29, 22.593], [7.182, 8.183, 15.764], [9.285, 3.005, 17.959], [8.836, 7.666, 19.535], [3.62, 4.925, 17.139], [9.366, 1.794, 22.471], [6.386, 2.973, 17.245], [0.187, 0.345, 23.082], [4.967, 3.562, 15.076], [5.658, 1.833, 18.76], [6.809, 0.11, 21.628], [3.038, 7.857, 16.286], [1.471, 7.466, 17.584], [2.858, 7.343, 22.99], [1.669, 0.213, 21.561], [2.663, 6.482, 15.053], [1.275, 6.82, 21.783], [5.78, 8.764, 21.361], [0.321, 1.925, 20.97], [0.033, 5.026, 21.142], [0.817, 8.789, 21.897], [3.32, 9.62, 18.118], [7.417, 1.724, 15.208], [3.371, 2.464, 14.407], [0.317, 7.269, 19.97], [6.412, 4.704, 15.008], [3.001, 1.815, 12.82], [5.644, 8.283, 12.888], [7.418, 5.264, 16.373], [7.495, 3.973, 13.889], [1.151, 2.235, 18.434], [7.124, 10.145, 11.997], [7.96, 10.069, 16.832], [0.784, 10.374, 19.63], [2.983, 4.152, 13.663], [10.263, 0.603, 17.076], [5.98, 8.74, 14.574], [3.748, 5.127, 15.238], [3.967, 0.058, 16.523], [2.206, 2.63, 15.822], [5.782, 1.953, 15.843], [9.602, 8.771, 18.009], [6.203, 5.614, 18.735]]}, "structure_after_r2SCAN": {"cell_angstrom": [10.5, 10.5, 29.0], "elements": "O O O Si O O Si Si O O O O O O Si O O Si Si O O O Si O O Si Si Si Si O O O Si Si O O O O O O O O O Si O Si O O O O O O Si Si Si O Si O Si O Si O O Si O Si Si O O O O O O O Hf Hf O O O Hf O O O Hf O Hf Hf O O O O Hf O Hf O O Hf O Hf O Hf O O Hf O Hf O O O O O O Hf O O O O Hf Hf Hf O O O O O Hf O Hf O O O Hf Hf Hf O O Hf O Hf O O O O O O Al O Al O O O O O Ce Ce O O O Al Al Al O Al O O", "tags": "010101000100110001111001111100000010100001110011001100111000000011110011212111122111122221111111211112222122122221112211222111121211211221221121111111111111111111111", "positions_angstrom": [[1.491, 1.993, 8.921], [2.439, 3.819, 10.701], [9.067, 2.102, 5.415], [4.423, 8.834, 11.903], [9.126, 8.83, 7.573], [2.819, 5.973, 11.97], [10.117, 4.784, 8.297], [3.852, 3.66, 6.584], [1.049, 8.034, 7.64], [4.75, 8.356, 10.408], [8.272, 7.332, 5.572], [5.706, 0.946, 8.142], [7.507, 2.096, 9.906], [0.285, 10.162, 8.997], [5.2, 6.271, 7.199], [8.322, 10.027, 5.378], [3.523, 3.583, 8.144], [0.807, 0.867, 9.88], [2.196, 4.501, 12.174], [9.025, 6.257, 11.714], [8.9, 8.879, 12.076], [2.605, 4.09, 5.672], [10.39, 8.672, 8.575], [1.936, 0.256, 10.882], [5.127, 5.999, 15.042], [8.643, 2.242, 11.041], [8.058, 2.542, 13.948], [9.811, 4.894, 11.393], [1.323, 4.971, 6.046], [8.034, 4.657, 5.769], [4.728, 7.453, 6.193], [4.507, 6.543, 8.646], [7.152, 0.854, 8.893], [3.943, 8.838, 6.489], [2.341, 7.593, 10.031], [4.949, 4.838, 6.494], [10.306, 4.85, 9.859], [9.481, 3.463, 7.593], [6.614, 1.457, 5.696], [8.233, 0.871, 7.674], [0.058, 4.29, 5.307], [7.237, 10.088, 9.889], [0.576, 4.584, 12.338], [3.749, 7.823, 9.257], [1.112, 4.947, 7.674], [1.286, 8.006, 6.027], [10.039, 1.531, 10.674], [3.852, 1.829, 10.159], [4.82, 10.1, 6.062], [6.773, 6.34, 7.46], [8.706, 3.762, 11.461], [9.947, 7.817, 9.844], [9.26, 3.594, 5.976], [5.319, 1.043, 6.552], [2.824, 2.872, 9.426], [2.978, 8.504, 12.458], [3.299, 0.981, 11.439], [9.29, 6.03, 7.657], [9.034, 8.709, 5.948], [0.013, 8.662, 5.299], [8.076, 6.075, 6.576], [2.578, 8.879, 5.638], [1.52, 6.485, 5.549], [8.101, 0.973, 6.051], [6.978, 9.882, 14.09], [2.151, 7.382, 11.643], [9.718, 7.688, 11.432], [0.66, 7.581, 12.13], [3.565, 8.89, 8.068], [4.25, 2.17, 6.156], [4.558, 10.465, 11.829], [8.107, 1.624, 12.494], [6.654, 5.191, 22.79], [7.75, 0.629, 18.23], [3.941, 5.428, 22.89], [0.801, 9.414, 17.585], [9.56, 2.662, 14.506], [3.72, 1.406, 17.504], [6.849, 3.125, 19.603], [4.058, 1.525, 22.929], [7.965, 0.076, 22.932], [0.586, 4.362, 16.809], [4.139, 3.238, 19.171], [4.324, 8.685, 19.28], [4.177, 1.004, 14.942], [6.723, 7.118, 22.103], [1.159, 3.384, 21.32], [5.02, 7.141, 23.322], [10.239, 3.308, 22.909], [5.693, 0.269, 16.786], [3.139, 9.515, 20.762], [0.466, 5.703, 18.242], [6.78, 8.008, 18.439], [0.053, 2.531, 16.221], [8.228, 1.033, 20.585], [1.95, 9.591, 15.874], [9.316, 8.899, 22.725], [4.265, 7.134, 17.628], [3.966, 5.4, 19.0], [4.439, 8.85, 15.448], [7.545, 4.11, 17.951], [7.782, 7.876, 23.496], [8.068, 6.001, 20.958], [8.932, 4.928, 22.483], [5.449, 1.775, 21.496], [2.587, 3.029, 17.723], [2.472, 1.935, 21.847], [4.652, 5.215, 21.075], [5.48, -0.058, 19.584], [2.087, 4.841, 22.326], [2.736, 10.317, 23.089], [8.241, 8.832, 21.014], [6.143, 3.697, 21.341], [8.893, 5.746, 18.271], [3.261, 7.037, 19.953], [1.904, 4.593, 19.307], [10.015, 6.588, 22.969], [3.931, 8.755, 22.559], [9.603, 1.222, 18.942], [6.137, 6.721, 16.96], [4.389, 3.476, 23.404], [5.249, -0.164, 23.049], [7.776, 3.115, 22.388], [7.055, 7.967, 15.686], [9.093, 2.858, 17.772], [8.62, 7.519, 19.341], [3.394, 4.771, 16.951], [9.143, 1.62, 22.266], [6.203, 2.81, 17.086], [-0.036, 0.17, 22.876], [4.799, 3.42, 14.947], [5.478, 1.671, 18.586], [6.585, -0.065, 21.423], [2.854, 7.744, 16.115], [1.237, 7.351, 17.352], [2.635, 7.168, 22.785], [1.445, 0.039, 21.356], [2.465, 6.397, 14.864], [1.051, 6.646, 21.578], [5.556, 8.589, 21.156], [0.1, 1.752, 20.766], [-0.193, 4.847, 20.933], [0.593, 8.615, 21.692], [3.122, 9.448, 17.92], [7.218, 1.662, 14.994], [3.226, 2.366, 14.312], [0.092, 7.1, 19.759], [6.195, 4.588, 14.844], [2.873, 1.778, 12.717], [5.602, 8.23, 12.8], [7.2, 5.094, 16.211], [7.273, 3.914, 13.687], [0.948, 2.098, 18.251], [7.168, 10.015, 12.057], [7.799, 9.963, 16.598], [0.58, 10.217, 19.409], [2.844, 4.073, 13.619], [10.058, 0.472, 16.858], [5.875, 8.546, 14.515], [3.54, 5.04, 15.105], [3.774, -0.084, 16.339], [2.015, 2.464, 15.672], [5.602, 1.82, 15.678], [9.362, 8.658, 17.812], [5.98, 5.415, 18.574]]}, "run_times": ["melt and quench of 2 cells with the learned potential PET-MAD, 64 runs (165 atoms): 2,062 to 5,563 s each on 4 vCPUs (AMD EPYC, Intel Xeon).", "r²SCAN relaxation, 128 runs (165 atoms): 349 to 7,947 s each on 16 vCPUs (AMD EPYC, Intel Xeon).", "HSE06 single point, 4 runs (165 atoms): 695 to 924 s each on 16 vCPUs (AMD EPYC)."]}